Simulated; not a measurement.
{"formula": "NaSrPd4", "space_group": "F-43m", "property": "plasma frequency and Fermi velocity", "method": {"name": "r²SCAN", "program": "The DFT code and BoltzTraP2 26.3.1", "known_error": "In our tests on 28 metals, its plasma frequencies missed the measured ones by 13% in the median and were mostly too high, most of all in the magnets Fe and FeSn, at 1.7 and 2.6 times the measured."}, "notes": ["BoltzTraP2 interpolated the bands from 1059 irreducible k-points. The sums over the Fermi surface are at 300 K, without spin–orbit coupling. The plasma frequency is Drude's, unscreened. All electrons are taken to have one mean free path λ, which isn't calculated. Correlations that make electrons heavier are left out."], "structure": {"cell": {"a": 7.695}, "sites": [["Na", "4a", 0, 0, 0], ["Sr", "4c", 0.25, 0.25, 0.25], ["Pd", "16e", 0.6253, 0.6253, 0.6253]], "relaxed_in": "r²SCAN", "starting_structure": "a calculated one from the Open Quantum Materials Database"}, "values": {"plasma_frequency_eV": 3.81, "rms_fermi_velocity_1e5_m_per_s": 5.03, "resistivity_times_mean_free_path_1e-16_ohm_m2": 17.8}, "ground_state": {"method": "r²SCAN", "program": "dft", "energy_above_hull_meV_per_atom": 0, "magnetic_order": "none"}, "notes_on_the_results": {"notes": ["On their own k-mesh, these sums have 0.42 states per eV and atom at the Fermi level."]}, "run_times": {"this_property": ["r²SCAN single point with band energies, 7 runs (6 atoms, 7×7×7 k-mesh): from 13 s (bands at 35 k-points) to 64 s (bands at 320 k-points) on 4 vCPUs (Intel Xeon), summing to 4.3 min.", "r²SCAN single point with band energies, 2 runs (6 atoms, 7×7×7 k-mesh): 6 s (bands at 413 k-points) and 32 s (bands at 1,059 k-points) on 16 vCPUs.", "BoltzTraP2, band interpolation and Boltzmann transport, 5 runs (6 atoms, 5 bands): from 5 s (72 irreducible k-points) to 19 s (1,059 irreducible k-points) on 4 vCPUs (AMD EPYC), summing to 44 s.", "Together these used 30 vCPU-minutes."]}}